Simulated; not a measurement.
{"formula": "Cs3Sb2(NO3)3F6", "space_group": "C2/c", "property": "surface energy and band edges", "of": {"face": "(0 0 1)", "terminations": ["F (out of NOF2), with Sb at 0.29 Å and CsF at 0.90 Å beneath it as cut", "O, with NOF (out of NOF2) at 0.48 Å and Sb at 0.77 Å beneath it as cut"]}, "method": {"name": "r²SCAN on a slab", "program": "dft"}, "notes": ["The cut isn't flat, but goes round some atoms.", "The slab's two sides differ, so its energy and stress are their means, and any pair of numbers is in the order of the terminations.", "The slab is bare and stoichiometric. A learned potential (PET-OMat) chose its cut.", "The values leave out spin–orbit coupling.", "The remaining notes are on the crystal's structure and ground state.", "The gap in r²SCAN is typically 20 to 30% too narrow, by our tests."], "caution": "Some of these results are doubtful; see the notes after them.", "values": {"mean_surface_energy_J_per_m2": null, "ionisation_energy_eV": null, "electron_affinity_eV": null}, "structure": {"cell": {"a": 22.103, "b": 7.617, "c": 9.897, "beta": 90.56}, "sites": [["Cs", "4a", 0, 0, 0], ["Cs", "8f", 0.1868, 0.1312, 0.3442], ["Sb", "8f", 0.1145, 0.3529, 0.7201], ["N", "4e", 0, 0.3868, 0.25], ["N", "8f", 0.1872, 0.3676, 0.9941], ["O", "4e", 0, 0.5556, 0.25], ["O", "8f", 0.0439, 0.3082, 0.2016], ["O", "8f", 0.1525, 0.2444, 0.9575], ["O", "8f", 0.1928, 0.4031, 0.1173], ["O", "8f", 0.2149, 0.4545, 0.9079], ["F", "8f", 0.073, 0.1281, 0.7496], ["F", "8f", 0.0892, 0.3351, 0.5296], ["F", "8f", 0.1833, 0.2078, 0.6625]], "relaxed_in": "r²SCAN", "starting_structure": "a measured one from the Crystallography Open Database", "slab": {"atoms": 138, "thickness_A": 29.7, "surface_cell": {"a": 7.62, "b": 11.69, "gamma": 71.0}}}, "ground_state": {"method": "r²SCAN", "program": "dft", "energy_above_hull_meV_per_atom": 87, "magnetic_order": "none"}, "notes_on_the_results": {"notes": ["As cut, the slab has an electric field inside, from a polar cut or from charge that passes between its sides, and it wasn't relaxed. Another termination of this face needn't have one. Such a field tilts a slab's levels, and makes its energy depend on its thickness. So its figures are unreliable, and none is given as a value.", "The cut breaks 7.1 Cs–F (3.13 to 3.33 Å) and 7.1 Cs–O (3.06 to 3.70 Å) bonds per nm², besides 3.6 Cs–O (3.90 to 3.99 Å) and 3.6 Sb–O (2.62 to 2.64 Å) contacts, for the two new faces together."], "on_the_method": {"known_error": "None applies, since it gives no value."}}, "run_times": {"this_property": ["The learned potential PET-OMat, first guess at the structure, which DFT may not use (46 atoms): 14 s on 4 vCPUs (AMD EPYC).", "The learned potential PET-OMat, screening and relaxations of candidate slabs, 7 runs: from 16 s (at most 128 atoms) to 16 min (at most 200 atoms, 8 faces) on 16 vCPUs, summing to 46 min.", "r²SCAN relaxation in a fixed cell, 2 runs (6 k-points, cell with vacuum): 63 s (46 atoms, 8 steps) and 2.2 min (92 atoms, 6 steps) on 16 vCPUs (Intel Xeon).", "r²SCAN single point, 19 runs: from 11 s (46 atoms, 24 k-points) to 25 min (138 atoms, 40 k-points, cell with vacuum) on 16 vCPUs, summing to 94 min.", "r²SCAN single point (46 atoms, 4 k-points, cell with vacuum): 26 s on 4 vCPUs (AMD EPYC).", "r²SCAN single point with band energies, 2 runs: 13 s (46 atoms, 15 k-points, bands at 1 k-point) and 70 s (92 atoms, 9 k-points, bands at 14 k-points, cell with vacuum) on 16 vCPUs (Intel Xeon).", "r²SCAN single point with band energies (46 atoms, 6 k-points, bands at 1 k-point): 13 s on 4 vCPUs (AMD EPYC).", "HSE06 single point with band energies (46 atoms, 6 k-points, bands at 2 k-points): 27 s on 32 vCPUs (AMD EPYC).", "HSE06 single point (46 atoms, 4 k-points, cell with vacuum): 1.8 min on 16 vCPUs (Intel Xeon).", "Together these used 39 vCPU-hours.", "These runs were for 6 cuts of its faces together."]}}